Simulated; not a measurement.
{"formula": "Ba3SiO", "space_group": "Pm-3m", "property": "relaxed structure and formation energy", "method": {"name": "r²SCAN+rVV10", "program": "dft", "known_error": "On compounds with a large volume per atom in our tests, it missed measured formation enthalpies by 0.06 eV per atom and volumes by 1.7% on average. Its competing phases and elements may have used one too. Put on one zero, their energies agreed within 0.13 meV per atom in nine of ten, but about one magnetic run in fifty ended in another state."}, "notes": ["A learned potential took the relaxation's first steps, and DFT finished it. No distortion of lower symmetry was looked for, except any that an order of spins or orbitals brings, so the crystal may be unstable against one.", "The hull is built from a list of measured and predicted phases of these elements, in the same method. Most of those were relaxed by a learned potential and then loosely by DFT, which in a few left the potential's cell as it was.", "The formation energy is relative to bcc Ba, diamond Si and O₂ molecules.", "The relaxed crystal is itself among the listed phases, one from the Materials Project."], "caution": "Some of these results are doubtful; see the notes after them.", "values": {"formation_energy_eV_per_atom": -1.412, "energy_above_hull_meV_per_atom": 35, "cohesive_energy_eV_per_atom": 4.28, "band_gap_eV": 0.0, "states_at_fermi_level_per_eV_per_atom": 0.02, "unenhanced_sommerfeld_coefficient_mJ_per_K2_per_mol_of_atoms": 0.06, "density_g_per_cm3": 4.98, "volume_Å3_per_atom": 30.39, "magnetic_order": "none", "dimensions_of_bonding": 3, "is_polar": false, "nearest_neighbours_Å": {"Ba–O": 2.67, "Ba–Si": 3.77}, "neighbours": {"Ba": "2 O at 2.67 Å (180° apart), 8 Ba at 3.77 Å and 4 Si at 3.77 Å", "Si": "12 Ba at 3.77 Å [cuboctahedron]", "O": "6 Ba at 2.67 Å [OBa₆ octahedron]"}, "lowest_mixture_of_other_formulas": [{"formula": "Ba2Si", "space_group": "Pnma", "share_of_atoms": 0.6, "formation_energy_eV_per_atom": -0.471, "structure_is_from": "the Materials Project"}, {"formula": "BaO", "space_group": "Fm-3m", "share_of_atoms": 0.4, "formation_energy_eV_per_atom": -2.831, "structure_is_from": "the Materials Project"}], "energy_above_that_mixture_meV_per_atom": 3}, "measured": ["Measured on Ba3SiO (orthorhombic inverse perovskite, Pnma): band gap 0.62 eV (ceramic, 300 K, diffuse reflectance)."], "structure": {"cell": {"a": 5.336}, "sites": [["Ba", "3c", 0, 0.5, 0.5], ["Si", "1a", 0, 0, 0], ["O", "1b", 0.5, 0.5, 0.5]], "relaxed_in": "r²SCAN+rVV10", "before_relaxation": {"source": "a calculated one from the Materials Project", "space_group": "Pm-3m", "cell": {"a": 5.424}, "sites": [["Ba", "3c", 0, 0.5, 0.5], ["Si", "1a", 0, 0, 0], ["O", "1b", 0.5, 0.5, 0.5]]}}, "notes_on_the_results": {"notes": ["The states at the Fermi level are averaged over about 0.1 eV. Its bands overlap so little that this average may be what gives it most of them, so they and the Sommerfeld coefficient are only rough.", "The crystal lies 35 meV per atom above another structure of this formula, one from the Materials Project in space group Pnma. That structure has a formation energy of −1.447 eV per atom and 30.3 Å³ per atom, and is listed with 20 atoms in its primitive cell. On its own mesh of k-points, that structure's gap is 0.4 eV in r²SCAN+rVV10 (a full calculation, which looks between those k-points, may find it up to 1 eV narrower, or closed).", "No moments survive from a start with parallel spins.", "It has no gap, as the valence and conduction bands overlap, by at least 0.15 eV.", "Its bands, in r²SCAN+rVV10, touch or overlap only slightly, and that functional can close a real gap."]}, "run_times": {"relaxation_and_ground_state": ["The learned potential PET-MAD, first guess at the structure, which DFT may not use (5 atoms): 12 s on 4 vCPUs (AMD EPYC).", "r²SCAN+rVV10 single point, 3 runs (5 atoms): from 6 s (256 k-points, light settings) to 9 s (256 k-points, spin-polarised, light settings) on 4 vCPUs (AMD EPYC), summing to 22 s.", "r²SCAN+rVV10 relaxation (5 atoms, 256 k-points, 4 steps): 9 s on 4 vCPUs (AMD EPYC).", "r²SCAN+rVV10 relaxation (5 atoms, 9×9×9 k-mesh, 3 steps): 6 s on 16 vCPUs (AMD EPYC).", "r²SCAN+rVV10 single point with band energies, 2 runs (5 atoms, 500 k-points): 8 s (bands at 9 k-points) and 11 s (bands at 68 k-points) on 4 vCPUs (AMD EPYC).", "r²SCAN+rVV10 single point with band energies (5 atoms, 500 k-points, bands at 191 k-points): 13 s on 16 vCPUs (AMD EPYC).", "Together these used 9.2 vCPU-minutes."]}}